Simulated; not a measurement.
{"formula": "RbSbBrF3", "space_group": "P-1", "property": "point defect", "of": {"defect": "interstitial Br"}, "method": {"name": "r²SCAN supercell at one k-point, searched from several starting structures in PBEsol, relaxed in VASP, given its energies by single points in our DFT code, corrected for its size, and set against HSE06's band edges", "program": "VASP 6.6.1 for the supercells' structures, with our DFT code for their energies, our DFT code for the band edges and the permittivity, and pydefect 0.10.1 for the correction", "known_error": "This sort of defect wasn't checked systematically, but donors' levels deeper than 0.1 eV were 0.4 eV from measured ones on average, and anion vacancies' 0.6 eV; formation energies were 0.5 eV off for Schottky and Frenkel pairs, nearly all in halides, and a like calculation of neutral oxygen vacancies was 0.8 eV off. All those tests but the oxygen vacancies' had VASP's energies for the supercells, and not our DFT code's. The cells weren't relaxed again in our DFT code, which would usually change the energies only slightly. A capture's relaxation and emission peak are more sensitive to that."}, "notes": ["Charges from +1 to −1 were calculated, in a supercell of 48 atoms whose images lie 9.8 Å apart. There, at one mean-value k-point, away from Γ, VASP relaxed twelve defect structures with PBEsol, and then, with r²SCAN, the best at each charge that the defect held. A relaxation stops, often at its first step in the second functional, once it is predicted to gain under 4 meV more in the first or 8 meV in the second, and that gain is counted. One that runs out of steps may have up to 50 meV left. The size correction (after Kumagai and Oba) uses a static permittivity of 5.6 to 10.1 by axis.", "The remaining notes are on the crystal's structure and ground state.", "The gap of a halide in r²SCAN is typically 25 to 35% too narrow, by our tests."], "caution": "Some of these results are doubtful; see the notes after them.", "values": {"host_band_gap_eV": 4.77, "stable_charges": [1, 0, -1], "transition_levels": [{"charges": "+1/0", "above_valence_band_eV": 1.41, "below_conduction_band_eV": 3.36}, {"charges": "0/-1", "above_valence_band_eV": 1.62, "below_conduction_band_eV": 3.15}], "formation_energy_with_fermi_level_at_valence_band_top_eV": {"+1": 0.93, "0": 2.34, "-1": 3.97}, "formation_energy_with_fermi_level_in_mid_gap_eV": 1.58, "growth_for_these_energies": {"favours_the_defect": "most", "chemical_potentials_from_elements_at_0_K_eV": {"Br": -1.08}, "in_equilibrium_with": ["Br₂ gas at 1000 K and 1 bar"]}, "opposite_growth": {"chemical_potentials_from_elements_at_0_K_eV": {"Br": -1.18}, "in_equilibrium_with": ["elemental Sb", "solid RbBr from the Materials Project", "solid RbSbF₄ (structure by analogy)"], "adds_to_formation_energy_eV": 0.1}, "unpaired_electrons": {"+1": 0, "0": 1, "-1": 0}, "capture_of_a_carrier": {"charge_before": 0, "captures": "electron", "zero_phonon_line_eV": 3.15, "relaxation_energy_eV": 1.23, "mean_phonon_energy_meV": 19, "huang_rhys_factor": 63.3, "classical_barrier_to_nonradiative_capture_eV": 0.74, "emission_peak_if_radiative_eV": 1.92, "emission_width_at_300_K_eV": 0.61}}, "structure": {"cell": {"a": 4.494, "b": 7.7, "c": 8.97, "alpha": 110.45, "beta": 100.04, "gamma": 104.07}, "sites": [["Rb", "2i", 0.0148, 0.189, 0.3504], ["Sb", "2i", 0.314, 0.6608, 0.2078], ["Br", "2i", 0.437, 0.2675, 0.0714], ["F", "2i", 0.2209, 0.2584, 0.6988], ["F", "2i", 0.305, 0.6232, 0.415], ["F", "2i", 0.3962, 0.9446, 0.3189]], "relaxed_in": "r²SCAN", "starting_structure": "a measured one from the Crystallography Open Database"}, "ground_state": {"method": "r²SCAN", "program": "our DFT code", "energy_above_hull_meV_per_atom": 0, "magnetic_order": "none"}, "notes_on_the_results": {"notes": ["Aligned by the mean electrostatic potential, HSE06's valence-band top lies 0.40 eV below r²SCAN's, and its conduction-band bottom 0.19 eV above r²SCAN's, whose gap is 4.18 eV with the supercell's settings. These values leave out spin–orbit coupling, which narrows the ground state's gap by 0.08 eV. Unless it is said below, a deep level stays put while those edges move, so its depth changes by that edge's shift.", "The formation energies and levels are from single points in our DFT code with r²SCAN, at the same k-point, on the structures that VASP relaxed: the perfect cell's and the defect's at charges of +1, 0 and −1. The elements' energies are our DFT code's too, as the chemical potentials are. The structures, the spins, the orbitals that decide which states count and the relaxation that follows a capture are VASP's. So are r²SCAN's own gap and band edges above, and the energy by which the perfect crystal traps a carrier, which therefore compares only roughly with the energies here.", "At a charge of −1, it has 2 Sb at 2.84 to 3.52 Å, 2 F at 3.05 to 3.45 Å, 3 Rb at 3.27 to 3.94 Å and 3 Br at 3.34 to 3.39 Å, and 2 Br atoms have moved 0.9 to 1.0 Å away from it. At a charge of 0, with one unpaired electron and 73% of the atoms' spin on two Br, it has 3 Br at 2.89 to 3.44 Å, 2 Sb at 3.18 to 3.37 Å, 1 F at 3.18 Å and 1 Rb at 3.21 Å, and 2 Br atoms have moved 0.7 Å away from it. At a charge of +1, it has 2 Br at 2.47 to 2.67 Å, and one Br atom has moved 0.9 Å away from it.", "From its element at 0 K, whatever else that would form, it costs 1.08 eV less.", "At a charge of 0 the defect can capture an electron from the conduction-band bottom, which frees 3.15 eV. The atoms then move, by 9.2 amu^½ Å in mass-weighted distance, and give 1.23 eV to phonons, so the emission peaks at 1.92 eV. Of that relaxation, 0.37 eV is the correction for the cell's size, mostly for the ions' polarisation beyond it. The motion and its forces are only those within the cell. By the forces that set off that motion, the phonons' mean energy is 19 meV, and so the Huang–Rhys factor is 63. That makes the band 0.37 eV wide at half its height in the cold, and 0.61 eV at 300 K. The two states' parabolas cross 0.74 eV up, which is the classical barrier to capture without light. Any error in HSE06's gap passes into these energies. Stiff modes rule the phonons' mean energy, so the Huang–Rhys factor is a lower bound. The electron is taken from its band's edge, though by this method it first traps itself in this crystal, by 1.51 eV, which would lower the zero-phonon line by as much. In our tests in GaN, this method's emission peaks were 0.15 to 0.9 eV too low.", "At a charge of +1 and −1 at least one starting structure didn't settle, or rearranged the whole cell, and is left out.", "Br₂ and F₂ are taken as no richer than at 1000 K and 1 bar, and all else is at 0 K. With the Fermi level less than 0.81 eV below the conduction-band bottom its energy is below zero, so it would form until it had pushed the Fermi level back.", "The charge 0 is stable by only 0.11 eV, which is within this method's error, so it may not be stable at all. Each charge's spin was chosen at a k-point that splits degenerate levels, and in PBEsol unless another came close there, so a higher one may be the true one. Only its likeliest places were calculated, so a lower one may have been missed. Only the nearest neighbours are listed, so longer bonds may be left out. HSE06 often makes so wide a gap too narrow, by a few tenths of an eV or, in the widest, by over 2 eV, so levels may lie further from one edge or both than is given, and one just inside the true gap may be missed. The edges' error also passes into the formation energies of charged states, and of those with a shallow or localised carrier."]}, "run_times": {"this_property": ["Our DFT code, r²SCAN single point (12 atoms, 45 k-points): 10 s on 4 vCPUs (Intel Xeon).", "Our DFT code, r²SCAN single point (12 atoms, 168 k-points): 9 s on 16 vCPUs (AMD EPYC).", "Our DFT code, HSE06 single point with band energies (12 atoms, 24 k-points, bands at 5 k-points): 96 s on 16 vCPUs (AMD EPYC).", "Our DFT code, r²SCAN single point with band energies (12 atoms, 84 k-points, bands at 4 k-points): 15 s on 4 vCPUs (Intel Xeon).", "Our DFT code, r²SCAN DFPT Γ-point phonons, permittivity and Born charges with their ground state (12 atoms, 45 k-points, further k-points of its own for the field's response): 31 s on 16 vCPUs (AMD EPYC).", "pydefect, finite-size charge corrections, 14 runs: 2 to 3 s each on 4 vCPUs (AMD EPYC), summing to 29 s.", "Our DFT code, r²SCAN single point, 4 runs (1 k-point): from 22 s (48 atoms) to 64 s (49 atoms, spin-polarised) on 4 vCPUs (Intel Xeon), summing to 2.5 min.", "Its runs, timed or not, include those on the perfect crystal, and any on an element, but not those behind its hull of competing phases."]}}